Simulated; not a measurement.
{"formula": "AgPt4Se8", "space_group": "F-43m", "property": "relaxed structure and formation energy", "method": {"name": "r²SCAN", "program": "dft", "known_error": "On compounds other than oxides and halides in our tests, it missed measured formation enthalpies by 0.06 eV per atom and volumes by 1.6% on average. Its competing phases and elements may have used any of our builds. Put on one zero, their energies agreed within 0.13 meV per atom in nine of ten, but about one magnetic run in fifty ended in another state."}, "notes": ["A learned potential took the relaxation's first steps, and DFT finished it. No distortion of lower symmetry was looked for, except any that an order of spins or orbitals brings, so the crystal may be unstable against one.", "The values with spin–orbit coupling rest on a further run, with no atom moved. All the others leave it out.", "The hull is built from a list of measured and predicted phases of these elements, in the same method. Most of those were relaxed by a learned potential and then loosely by DFT, which in a few left the potential's cell as it was.", "In our tests the cohesive energies of 22 transition metals missed by 0.4 eV per atom on average, and a compound carries its elements' errors in proportion.", "The states at the Fermi level are averaged over about 0.1 eV.", "A label such as Se1 counts that element's sites, in the structure's order.", "The formation energy is relative to fcc Ag, fcc Pt and trigonal Se.", "Our list of phases has no other structure of this formula, so none was compared."], "structure": {"cell": {"a": 10.645}, "sites": [["Ag", "4a", 0, 0, 0], ["Pt", "16e", 0.3774, 0.3774, 0.3774], ["Se", "16e", 0.1398, 0.1398, 0.1398], ["Se", "16e", 0.6131, 0.6131, 0.6131]], "relaxed_in": "r²SCAN", "before_relaxation": {"source": "a calculated one from the Alexandria database", "space_group": "F-43m", "cell": {"a": 10.765}, "sites": [["Ag", "4a", 0, 0, 0], ["Pt", "16e", 0.3773, 0.3773, 0.3773], ["Se", "16e", 0.1406, 0.1406, 0.1406], ["Se", "16e", 0.6118, 0.6118, 0.6118]]}}, "values": {"formation_energy_eV_per_atom": -0.387, "energy_above_hull_meV_per_atom": 36, "cohesive_energy_eV_per_atom": 3.91, "band_gap_eV": 0.0, "states_at_fermi_level_per_eV_per_atom": 0.43, "unenhanced_sommerfeld_coefficient_mJ_per_K2_per_mol_of_atoms": 1.02, "density_g_per_cm3": 8.37, "volume_Å3_per_atom": 23.2, "magnetic_order": "none", "formation_energy_with_spin_orbit_eV_per_atom": -0.378, "band_gap_with_spin_orbit_eV": 0.0, "states_at_fermi_level_with_spin_orbit_per_eV_per_atom": 0.44, "dimensions_of_bonding": 3, "is_polar": false, "nearest_neighbours_Å": {"Pt–Se": 2.51, "Ag–Se": 2.58}, "neighbours": {"Ag": "4 Se at 2.58 Å [AgSe₄ tetrahedron]", "Pt": "6 Se (3 at 2.51 and 3 at 2.54 Å) [PtSe₆ octahedron, angles 81 to 97°]", "Se1": "3 Pt at 2.54 Å and 1 Ag at 2.58 Å", "Se2": "3 Pt at 2.51 Å"}, "shortest_distances_of_other_pairs_Å": {"Pt–Pt": 3.69}, "lowest_mixture_of_other_formulas": [{"formula": "PtSe2", "space_group": "P-3m1", "share_of_atoms": 0.923, "formation_energy_eV_per_atom": -0.458, "structure_is_from": "the Materials Project"}, {"formula": "Ag", "share_of_atoms": 0.077}], "energy_above_that_mixture_meV_per_atom": 36}, "notes_on_the_results": {"notes": ["Through its 4 Se, Ag shares corners with 12 Pt. Through its 6 Se, Pt shares edges with 6 Pt, and corners with 3 Ag.", "No lower state came from starting with parallel spins.", "Its Fermi level lies about 0.7 eV above a gap of about 0.4 eV, with 1 electron between them for every 13 atoms."]}, "run_times": {"relaxation_and_ground_state": ["The learned potential PET-MAD, first guess at the structure, which DFT may not use (13 atoms): 18 s on 4 vCPUs (AMD EPYC).", "r²SCAN single point, 5 runs (13 atoms): from 13 s (5×5×5 k-mesh, light settings) to 26 s (5×5×5 k-mesh, spin-polarised, light settings) on 4 vCPUs (AMD EPYC), summing to 95 s.", "r²SCAN relaxation (13 atoms, 5×5×5 k-mesh, 5 steps): 17 s on 4 vCPUs (AMD EPYC).", "r²SCAN single point with band energies (13 atoms, 6×6×6 k-mesh, bands at 47 k-points): 14 s on 16 vCPUs (AMD EPYC).", "r²SCAN single point with density of states (13 atoms, 4×4×4 k-mesh, 8×8×8 k-mesh for the density of states): 27 s on 4 vCPUs (AMD EPYC).", "r²SCAN+SOC single point with density of states (13 atoms, 4×4×4 k-mesh, 8×8×8 k-mesh for the density of states): 25 s on 16 vCPUs (AMD EPYC).", "Together these used 21 vCPU-minutes."]}}